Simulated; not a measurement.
{"formula": "Y4AuTe2Se", "space_group": "P2/m", "property": "optical response and colour of a metal", "method": {"name": "r²SCAN+rVV10", "program": "dft", "known_error": "In our tests on 21 metals, its reflectance near 633 nm missed the measured one by 4 percentage points in the median, but by 19 to 28 in copper, TiN and AuAl₂, and in an earlier test by 38 in VN."}, "notes": ["The spectrum is that of independent particles, without local fields or spin–orbit coupling. The free electrons' damping isn't calculated, but taken as 0.1 eV. The transitions between bands are smeared by 0.1 eV, and their lifetimes, which would smooth peaks and dips, are left out.", "A reflectance is a flat surface's at normal incidence, and the colour is that of its mirror reflection in daylight. They and ε are means over polarisations. The film is free-standing and has that mean ε, and the sunlight is AM1.5G. The sphere is far smaller than the wavelength, and a value for a range is a mean over photon energy. The dip is the lowest clear local minimum from 390 to 750 nm, and its place is only rough.", "The lowest plasmon is taken as the first energy at which ε₁ rises through zero with an ε₂ under 2, or under 5 if that zero is sharp. The strongest peak of energy loss can lie far higher. Over 8 eV ε₁ often grazes zero, so the plasmon can be many eV wide, and another zero could have counted. Its energy hasn't been tested against measurement."], "structure": {"cell": {"a": 7.434, "b": 4.125, "c": 7.438, "beta": 108.35}, "sites": [["Y", "2m", 0.2532, 0, 0.7747], ["Y", "2n", 0.2342, 0.5, 0.2232], ["Au", "1a", 0, 0, 0], ["Te", "1f", 0, 0.5, 0.5], ["Te", "1g", 0.5, 0, 0.5], ["Se", "1e", 0.5, 0.5, 0]], "relaxed_in": "r²SCAN+rVV10", "starting_structure": "a calculated one from the Alexandria database"}, "values": {"unscreened_plasma_energy_of_free_electrons_eV": 2.68, "least_unscreened_plasma_energy_over_polarisations_eV": 2.23, "polarisation_of_plasmon_and_onset": "in the direction in which the crystal conducts best", "lowest_plasmon_eV": 14.9, "interband_onset_eV": null, "reflectance_percent": {"450 nm": 29, "550 nm": 30, "633 nm": 32, "650 nm": 32}, "permittivity_at_633_nm": {"ε1": 2.8, "ε2": 7.2}, "dip_in_reflectance": {"wavelength_nm": 390, "reflectance_percent": 26}, "interband_ε2": {"0.5 eV": 34, "0.75 eV": 28, "1 eV": 19, "1.25 eV": 12, "1.5 eV": 9.7, "2 eV": 7.1, "3 eV": 5.8, "5 eV": 7.7}, "colour_CIELAB": {"L*": 62, "a*": 0, "b*": 3, "C*": 3}, "sunlight_absorbed_by_an_opaque_piece_percent": 58, "daylight_through_a_10_nm_film_percent": 51, "width_of_hyperbolic_range_eV": 0.0, "absorption_of_a_small_sphere_in_water_um2_per_um3": {"400 to 700 nm": 19, "700 to 1350 nm": 12}, "mean_interband_ε2_from_800_to_2500_nm": 20}, "ground_state": {"method": "r²SCAN+rVV10", "program": "dft", "energy_above_hull_meV_per_atom": 23, "magnetic_order": "none"}, "notes_on_the_results": {"notes": ["The free electrons' plasma energy is 2.68 eV (2.9 along b, 2.9 at 29° from c and 2.2 at 11° from a). The plasmon is given for light polarised in the direction in which the crystal conducts best. That polarisation's ε₁ first rises through zero at 1.89 eV, but with an ε₂ of 5.6 that is too damped to count as a plasmon. The lowest zero that is sharp, or has little loss, is the plasmon at 14.90 eV.", "Up to 8 eV, the mean ε₂ of the transitions between bands has a local peak of 8.6 at 5.8 eV. For light polarised in the direction in which the crystal conducts best, the ε₂ of the transitions between bands is already over 1 at 0.3 eV, the lowest energy that is looked at, so no onset is given. A clear window, in which it stays under 1 just above the plasmon, is looked for only where the plasmon lies under 5 eV.", "At 633 nm, depending on the polarisation, the reflectance runs from 30 to 34%, a contrast of 4 points.", "The absorption of a small sphere of it in water has no strong, clear peak between 0.5 and 5 eV. The sphere's plasmon needs ε₁ near −3.5 and a small ε₂.", "From 1.24 eV to 1.88 eV, ε₁ is negative for one polarisation and positive for another, and that is the widest of several such stretches. But to count as hyperbolic it has to be larger in size than ε₂ in both, and no such range is 0.05 eV wide. Within that stretch it comes nearest at 1.73 eV, where ε is −2.1 + 6.5i along b and 2.4 + 7.3i at 49° from c."]}, "run_times": {"this_property": ["r²SCAN+rVV10 single point with independent-particle optics (8 atoms, 294 k-points, 147-point k-mesh for the optics, 136 bands, k·p interpolation between the k-points): 42 s on 16 vCPUs (AMD EPYC)."]}}